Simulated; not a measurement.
{"formula": "ThRh2B2C", "space_group": "I4/mmm", "property": "orbital make-up of the electronic states", "method": {"name": "r²SCAN, with Löwdin's projections of the states", "program": "our DFT code", "known_error": "In our tests on 61 crystals, our DFT code and VASP agreed within 0.05 eV on a centre and 1 point on a share nine times in ten, but another choice of orbitals often changes a share by 10 to 60% of itself, and typically moves a centre by 0.1 eV, or by 0.3 for an early metal's d and 0.7 for a metal's p."}, "notes": ["Our DFT code projects the states on free atoms' orbitals, made orthogonal by Löwdin's method, and our own script averages over energy, so counts and shares are approximate.", "A shell's centre is the mean energy of the middle 80% of its filled states, over all its element's atoms, and its marks are the means around their 10% and 90% points. Its count includes its share of the bonds, so a formally empty shell has one too.", "Energies are from the Fermi level, and states are counted down to −12 eV, or −17 for Th 6d, B 2p and C 2p. A shell may have gaps between its marks, so its centre is a mean and needn't be a level. Weight in a distant band can pull a mark far out, and the centre too.", "Densities of states are of both spins, and are converged to about 5%, except beside narrow peaks and in dips. Those at the Fermi level are averaged over about 0.1 eV, so beside a steep edge they take in its tail.", "The rest of the states lies in shells that aren't named, such as most elements' outer s, or in no orbital, as between the atoms. Most metals' empty p shells aren't projected on, so their neighbours' counts and shares take in part of that weight.", "The d shell of Th is wide enough to take in part of the neighbours' states, so its weight in the filled states and at the Fermi level can be too high.", "The f shell of Th is empty in the free atom, so its count is mixed in from other states, and its weight in the filled states and at the Fermi level depends much on the projection.", "These states are calculated without spin–orbit coupling, which would split Th 5f and Th 6d."], "values": {"filled_shells": {"Th 6d": {"electrons_per_atom": 2.3, "centre_eV": -3.52, "lower_mark_eV": -9.6, "upper_mark_eV": -0.8}, "Th 5f": {"electrons_per_atom": 0.6, "centre_eV": -2.28, "lower_mark_eV": -5.7, "upper_mark_eV": -0.5}, "Rh 4d": {"electrons_per_atom": 8.2, "centre_eV": -3.05, "lower_mark_eV": -5.7, "upper_mark_eV": -1.2}, "B 2p": {"electrons_per_atom": 2.3, "centre_eV": -4.71, "lower_mark_eV": -8.2, "upper_mark_eV": -1.6}, "C 2p": {"electrons_per_atom": 3.3, "centre_eV": -4.41, "lower_mark_eV": -9.5, "upper_mark_eV": -1.1}}, "states_at_the_fermi_level_per_eV_per_atom": 0.17, "mean_states_per_eV_per_atom_in_ranges_from_the_fermi_level": {"−1.5 to 0 eV": 0.55, "−0.3 to 0 eV": 0.17, "0 to 0.3 eV": 0.19, "0 to 1.5 eV": 0.37}, "shares_at_the_fermi_level_percent": {"Th 6d": 30, "Rh 4d": 26, "B 2p": 16, "Th 5f": 12, "C 2p": 8, "the rest": 8}, "states_at_the_fermi_level_per_eV_per_atom_of_its_element": {"Th 6d": 0.31, "Th 5f": 0.12, "Rh 4d": 0.13, "B 2p": 0.082, "C 2p": 0.083}}, "structure": {"cell": {"a": 3.867, "c": 10.208}, "sites": [["Th", "2a", 0, 0, 0], ["Rh", "4d", 0, 0.5, 0.25], ["B", "4e", 0, 0, 0.3515], ["C", "2b", 0, 0, 0.5]], "relaxed_in": "r²SCAN", "starting_structure": "a calculated one from the Open Quantum Materials Database"}, "ground_state": {"method": "r²SCAN", "program": "our DFT code", "energy_above_hull_meV_per_atom": 0, "magnetic_order": "none"}, "notes_on_the_results": {"notes": ["Within 1.5 eV of the Fermi level the density of states, per eV and atom and averaged over about 0.1 eV, is highest (1.15) at −1.35 eV. It stays above half of that from −2.53 to −0.93 eV. Within 1.5 eV of the Fermi level it is lowest (0.17) at +0.05 eV."]}, "run_times": {"this_property": ["Our DFT code, r²SCAN single point with density of states (6 atoms, 10×10×10 k-mesh, 18×18×18 k-mesh for the density of states): 10 s on 16 vCPUs (AMD EPYC)."]}}